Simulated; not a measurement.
{"formula": "CuS", "space_group": "P6_3/mmc", "property": "the optical frequencies, with the atoms that move in each", "method": {"name": "lattice dynamics at Γ, starting from the crystal as relaxed in revPBE", "program": "our DFT code", "run_in": "revPBE", "as_run": ["Our DFT code calculated the vibrations at Γ by perturbation theory in revPBE, for the relaxed crystal."], "in_general": "The harmonic frequencies at the zone centre of the primitive cell are calculated in the ground state's own method and magnetic order, for a metal or an insulator. They leave out the longitudinal shift, anharmonicity and the rest of the zone, so they can't show that a crystal is stable. Against 15 or more crystals' measurements, r²SCAN's and HSE06's highest frequency was typically 2 or 3% off, more if soft. Our DFT code gives the force constants, or VASP the forces on displaced atoms, from which our own scripts take them. The scripts impose the crystal's symmetry and the acoustic sum rule, and find the modes."}, "notes": ["Our DFT code calculated the vibrations at Γ by perturbation theory in revPBE, for the relaxed crystal."], "caution": "Some of these results are doubtful; see the notes after them.", "values": {"lowest_optical_vibration_at_Γ_in_cm⁻¹": 7, "highest_vibration_at_Γ_without_the_longitudinal_shift_in_cm⁻¹": 421}, "structure": {"cell": {"a": 3.84, "c": 16.665}, "sites": [["Cu", "2c", "1/3", "2/3", 0.25], ["Cu", "4f", "1/3", "2/3", 0.6069], ["S", "2d", "1/3", "2/3", 0.75], ["S", "4e", 0, 0, 0.0639]], "relaxed_in": "revPBE", "starting_structure": "a measured one from the Crystallography Open Database"}, "notes_on_the_results": {"notes": ["Optical vibrations at Γ in cm⁻¹, each with the element that has the largest share of its kinetic energy: 7 (×2, 68% Cu), 15 (×2, 69% Cu), 27 (×2, 68% Cu), 29 (93% Cu), 29 (99% Cu), 61 (×2, 80% Cu), 64 (×2, 81% Cu), 98 (89% Cu), 100 (78% Cu), 132 (100% Cu), 178 (62% S), 198 (78% S), 213 (×2, 68% S), 213 (×2, 68% S), 233 (88% S), 243 (×2, 81% S), 243 (×2, 81% S), 249 (98% S), 329 (×2, 68% S), 329 (×2, 68% S), 419 (100% S), 421 (100% S).", "The lowest frequency is too near zero to tell whether the crystal would distort, since for such a vibration a real one under 20 cm⁻¹ can't be told from an imaginary one.", "Each element's frequency in cm⁻¹, if one of its atoms moved in every primitive cell, all in step, with the other atoms held, as a root mean square over sites and directions: Cu 134 and S 250. That leaves out the forces between an atom and its own copies, the nearest 3.8 Å away, so an atom that moved alone could be far faster. The root mean square of all the frequencies at Γ, with the three acoustic ones as zero, is 200 cm⁻¹."], "on_the_method": {"caveats": ["The lowest frequency is too near zero to tell whether the crystal would distort, since for such a vibration a real one under 20 cm⁻¹ can't be told from an imaginary one."]}}, "run_times": {"this_calculation": ["Our DFT code, revPBE DFPT Γ-point phonons with their ground state (12 atoms, 507 k-points): 3.0 min on 16 vCPUs (Intel Xeon)."]}}